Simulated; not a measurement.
{"formula": "GeS2", "space_group": "P2_1/c", "property": "point defect", "of": {"defect": "S on Ge's site", "site": ["Ge", "4e", 0.3399, 0.5026, 0.7045]}, "method": {"name": "DD-RSH-CAM supercell at one k-point, with the atoms held where r²SCAN+rVV10 left them after a search in PBEsol, and corrected for its size", "program": "VASP 6.6.1, with our DFT code for the band gap and the permittivities, and pydefect 0.10.1 for the correction", "known_error": "This sort of defect wasn't checked systematically, but donors' levels deeper than 0.1 eV were 0.4 eV from measured ones on average, and anion vacancies' 0.2 eV."}, "notes": ["Charges from +2 to −2 were calculated, in a supercell of 96 atoms whose images lie 13.2 Å apart. There, at one mean-value k-point, away from Γ, VASP relaxed 19 defect structures with PBEsol, and then, with r²SCAN+rVV10, the best at each charge that the defect held. A relaxation stops, often at its first step in the second functional, once it is predicted to gain under 4 meV more in the first or 8 meV in the second, and that gain is counted. One that runs out of steps may have up to 50 meV left. The size correction (after Kumagai and Oba) uses a static permittivity of 4.2 to 8.0 by axis. Of three sites it is on the one that is lowest at a charge of +2, by 0.22 and 0.26 eV in PBEsol. Its other charges were started only there, and on another site its levels may differ. Of the four sites that Ge has, only three were calculated.", "Only the nearest neighbours are listed, so longer bonds may be left out.", "The remaining notes are on the crystal's structure and ground state.", "A real form can lie above another if it is made at high pressure or temperature. DFT can also misrank two forms, as r²SCAN puts rutile above anatase, and hcp Co above bcc.", "The gap in r²SCAN+rVV10 is typically 20 to 30% too narrow, by our tests."], "caution": "Some of these results are doubtful; see the notes after them.", "values": {"host_band_gap_eV": 4.39, "stable_charges": [2, 1, 0, -2], "further_charges_may_be_stable": true, "transition_levels": [{"charges": "+2/+1", "above_valence_band_eV": 0.49, "below_conduction_band_eV": 3.89}, {"charges": "+1/0", "above_valence_band_eV": 1.87, "below_conduction_band_eV": 2.52}, {"charges": "0/-2", "above_valence_band_eV": 3.01, "below_conduction_band_eV": 1.37}]}, "structure": {"cell": {"a": 6.719, "b": 16.122, "c": 11.445, "beta": 90.79}, "sites": [["Ge", "4e", 0.1576, 0.1527, 0.279], ["Ge", "4e", 0.1734, 0.6925, 0.7761], ["Ge", "4e", 0.329, 0.1516, 0.7208], ["Ge", "4e", 0.3399, 0.5026, 0.7045], ["S", "4e", 0.0731, 0.1691, 0.5998], ["S", "4e", 0.1686, 0.6772, 0.2133], ["S", "4e", 0.1763, 0.6091, 0.622], ["S", "4e", 0.2213, 0.0364, 0.3779], ["S", "4e", 0.2727, 0.1129, 0.1053], ["S", "4e", 0.3293, 0.2442, 0.8633], ["S", "4e", 0.3332, 0.0257, 0.8006], ["S", "4e", 0.4202, 0.6677, 0.9019]], "relaxed_in": "r²SCAN+rVV10", "starting_structure": "a measured one from the Crystallography Open Database"}, "ground_state": {"method": "r²SCAN+rVV10", "program": "our DFT code", "energy_above_hull_meV_per_atom": 8, "magnetic_order": "none"}, "notes_on_the_results": {"notes": ["VASP then ran DD-RSH-CAM on five of the defect's structures and on the perfect cell, with the atoms held. Those are the states that were stable in r²SCAN or might become so, and the hybrid hasn't tested any other charge. The valence-band top is the perfect cell's highest level, moved by r²SCAN's step from its k-point to the true top, and the gap of 4.4 eV is DD-RSH-CAM's by our DFT code. DD-RSH-CAM's share of exact exchange falls from 100% at short range to 22% at long range, which is the inverse of the crystal's electronic permittivity, and is half way between at 0.4 Å.", "As the Fermi level rises through the gap, the defect's charge goes from +2 to +1, then 0, then −2. (+2/+1) lies 0.49 eV above the valence-band top and 3.89 eV below the conduction-band bottom. (+1/0) lies 1.87 eV above the valence-band top and 2.52 eV below the conduction-band bottom. (0/−2) lies 3.01 eV above the valence-band top and 1.37 eV below the conduction-band bottom. It takes more than one electron at once, but there the charge −1 lies 0.07 eV higher, so near that a negative U isn't shown.", "Counting from the valence-band top, the study from r²SCAN+rVV10's energies, in HSE06's gap of 3.5 eV, has (+1/0) at 1.10 eV; (0/−2) at 2.34 eV. That puts (+1/0) 2.36 eV and (0/−2) 1.13 eV below HSE06's conduction-band bottom.", "At a charge of +2, it has 4 S at 2.05 to 2.09 Å, where Ge had 4 S at 2.23 Å. At a charge of +1, with one unpaired electron and 66% of the atoms' spin on one S, it has 3 S at 2.04 to 2.10 Å, where Ge had 4 S at 2.23 Å, and one S atom has moved 0.8 Å away from the defect's site. At a charge of 0, it has 4 S at 2.08 to 2.46 Å, where Ge had 4 S at 2.23 Å, and lies 0.4 Å off the site. At a charge of −2, it has 2 S at 2.04 to 2.10 Å, where Ge had 4 S at 2.23 Å, and lies 1.1 Å off the site, and one S atom has moved 0.8 Å away from the defect's site.", "At a charge of 0, DD-RSH-CAM leaves a force of 0.7 eV/Å, net of any in the perfect cell, on an atom, so that state might gain up to some tenths of an eV by relaxing.", "The remaining notes are on the crystal's structure and ground state.", "The crystal lies 8 meV per atom above another structure of this formula, a measured one (COD 1528803) in space group I-42d, whose strongest bonds, judged by their lengths, form a three-dimensional network."]}, "run_times": {"this_property": ["Our DFT code, r²SCAN DFPT permittivity and Born charges with their ground state (48 atoms, 16 k-points, 16-point k-mesh for the density and further k-points of its own for the field's response): 3.8 min on 16 vCPUs (AMD EPYC).", "Our DFT code, RPA@r²SCAN dielectric matrix at one q-point with its ground state (48 atoms, 2 k-points, 5,171 empty bands, 100 eV screening cutoff): 15 min on 16 vCPUs (AMD EPYC).", "Our DFT code, DD-RSH-CAM single point (48 atoms, 4 k-points): 3.1 min on 32 vCPUs (AMD EPYC).", "Our DFT code, DD-RSH-CAM's screened stand-in single point with band energies (48 atoms, 4 k-points, bands at 2 k-points): 6.4 min on 32 vCPUs (AMD EPYC).", "Our DFT code, r²SCAN single point, 2 runs (48 atoms): 10 s (8 k-points) and 20 s (36 k-points) on 16 vCPUs (AMD EPYC).", "Our DFT code, r²SCAN single point with band energies, 3 runs (48 atoms): from 15 s (8 k-points, bands at 15 k-points) to 27 s (8 k-points, bands at 37 k-points) on 16 vCPUs (AMD EPYC), summing to 63 s.", "Our DFT code, HSE06 single point with band energies (48 atoms, 4 k-points, bands at 2 k-points): 3.3 min on 32 vCPUs (AMD EPYC).", "Our DFT code, r²SCAN DFPT Γ-point phonons, permittivity and Born charges with their ground state (48 atoms, 16 k-points, 16-point k-mesh for the density and further k-points of its own for the field's response): 8.4 min on 16 vCPUs (AMD EPYC).", "pydefect, finite-size charge corrections, 22 runs: 2 to 3 s each on 4 vCPUs, summing to 51 s.", "Its runs, timed or not, include those on the perfect crystal, and the semilocal search for the defect's structures."]}}